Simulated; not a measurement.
{"formula": "CuCd2GaTe4", "space_group": "I-42m", "property": "Seebeck coefficient against doping and temperature", "of": {"carriers": "electrons"}, "method": {"name": "Boltzmann equation at a constant relaxation time, on HSE06's bands with spin–orbit coupling, as our own script fitted them to its levels and r²SCAN's", "program": "The DFT code and BoltzTraP2 26.3.1", "known_error": "In our tests on 16 doped crystals with gaps under 1 eV in r²SCAN, it missed 66 measured coefficients by 20 μV/K in the median, and nine in ten by under 70."}, "notes": ["BoltzTraP2 interpolated the bands from 135 k-points that symmetry leaves distinct, and misses further points near the edges by about 2 meV.", "Each mass is that of one parabolic band with as many electrons and the same conductivity or Seebeck coefficient.", "The values without an axis are for grains of all orientations side by side.", "While one sign of carrier conducts, the coefficient depends on how the relaxation time changes with energy, and not on its length. The second set of values has scattering in proportion to the density of states, which in doped crystals missed measurements by more, nearly always falling short, and sometimes had the wrong sign.", "Doping only moves the Fermi level in the static crystal's bands, which is crude at 10²¹ per cm³. Phonon drag and polarons are left out, and whether the crystal can be so doped or so heated isn't calculated.", "The remaining notes are on the crystal's structure and ground state.", "r²SCAN+rVV10 puts Cu's and Ag's filled d levels too high, so such a compound's gap is typically 0.6 to 1.1 eV too narrow, and can close.", "With spin–orbit coupling a gap in r²SCAN+rVV10 is usually too narrow, so it needn't be nearer the real one than the gap without."], "caution": "Some of these results are doubtful; see the notes after them.", "values": {"net_doping_per_cm3": [1e+18, 1e+19, 1e+20, 1e+21], "seebeck_coefficient_microvolt_per_K": {"300 K": [-208, -73, -55, null], "600 K": [-316, -158, -102, null], "900 K": [-419, -246, -145, null]}, "seebeck_coefficient_with_scattering_by_density_of_states_microvolt_per_K": {"300 K": [-155, -30, 12, null], "600 K": [-237, -67, 31, null], "900 K": [-303, -120, 13, null]}, "seebeck_coefficient_by_axis_microvolt_per_K": {"a": {"300 K": [-208, -73, -58, null], "600 K": [-318, -161, -108, null], "900 K": [-425, -254, -155, null]}, "c": {"300 K": [-208, -72, -47, null], "600 K": [-312, -152, -83, null], "900 K": [-403, -228, -116, null]}}, "conductivity_over_relaxation_time_1e18_per_ohm_m_s": {"300 K": [0.25, 2.1, 12, null], "600 K": [0.21, 1.8, 11, null], "900 K": [0.16, 1.4, 9.5, null]}, "conductivity_over_relaxation_time_by_axis_1e18_per_ohm_m_s": {"a": {"300 K": [0.26, 2.2, 13, null], "600 K": [0.22, 1.9, 12, null], "900 K": [0.17, 1.5, 11, null]}, "c": {"300 K": [0.23, 1.9, 9.4, null], "600 K": [0.19, 1.6, 8.4, null], "900 K": [0.14, 1.2, 7.1, null]}}, "undoped_seebeck_coefficient_microvolt_per_K": {"600 K": -584, "900 K": -365}, "undoped_seebeck_coefficient_with_scattering_by_density_of_states_microvolt_per_K": {"600 K": -909, "900 K": -604}, "undoped_seebeck_coefficient_by_axis_microvolt_per_K": {"a": {"600 K": -600, "900 K": -390}, "c": {"600 K": -549, "900 K": -306}}, "undoped_conductivity_over_relaxation_time_1e18_per_ohm_m_s": {"600 K": 6.3e-05, "900 K": 0.0042}, "undoped_conductivity_over_relaxation_time_by_axis_1e18_per_ohm_m_s": {"a": {"600 K": 6.6e-05, "900 K": 0.0044}, "c": {"600 K": 5.8e-05, "900 K": 0.0038}}, "undoped_carriers_of_each_sign_per_cm3": {"600 K": 240000000000000.0, "900 K": 2e+16}, "fermi_level_above_the_conduction_band_bottom_eV": {"300 K": [0.01, 0.14, 0.35, null], "600 K": [-0.05, 0.11, 0.33, null], "900 K": [-0.15, 0.04, 0.28, null]}, "conductivity_mass_in_electron_masses": {"300 K": [0.11, 0.14, 0.24, null], "600 K": [0.13, 0.16, 0.26, null], "900 K": [0.18, 0.2, 0.3, null]}, "seebeck_mass_in_electron_masses": {"300 K": [0.1, 0.12, 0.4, null], "600 K": [0.12, 0.15, 0.4, null], "900 K": [0.19, 0.22, 0.42, null]}, "highest_power_factor_over_relaxation_time_1e10_W_per_m_K2_s": {"300 K": 3.5, "600 K": 12, "900 K": 24}, "doping_at_that_power_factor_per_cm3": {"300 K": 1e+20, "600 K": 2e+20, "900 K": 4e+20}, "seebeck_coefficient_at_that_power_factor_microvolt_per_K": {"300 K": -50, "600 K": -79, "900 K": -99}, "with_a_coefficient_of_at_least_100_microvolt_per_K": {"highest_power_factor_over_relaxation_time_1e10_W_per_m_K2_s": {"300 K": 1.2, "600 K": 11, "900 K": 24}, "doping_at_that_power_factor_per_cm3": {"300 K": 3e+18, "600 K": 1e+20, "900 K": 4e+20}, "seebeck_coefficient_at_that_power_factor_microvolt_per_K": {"300 K": -131, "600 K": -101, "900 K": -100}}, "gap_of_these_bands_eV": 1.09}, "structure": {"cell": {"a": 6.217, "c": 12.656}, "sites": [["Cu", "2a", 0, 0, 0], ["Cd", "4d", 0, 0.5, 0.25], ["Ga", "2b", 0, 0, 0.5], ["Te", "8i", 0.246, 0.246, 0.1125]], "relaxed_in": "r²SCAN+rVV10", "starting_structure": "a calculated one from the Materials Project"}, "ground_state": {"method": "r²SCAN+rVV10", "program": "dft", "energy_above_hull_meV_per_atom": 24, "magnetic_order": "none"}, "notes_on_the_results": {"notes": ["The bands are r²SCAN's, corrected by a fit to HSE06's own levels at 35 k-points. Near the edges the fit misses a point that is left out of it by about 3 meV, on average.", "The bands have a gap of 1.09 eV, against a gap of 0.61 eV in r²SCAN with spin–orbit coupling.", "Within 0.3 eV of their bottom, the conduction bands have minima at Γ (one valley) and at the zone-boundary point k = (0.5, 0.5, 0) (2 valleys, 0.26 eV higher). Here k is in the reciprocal axes of the conventional cell. Valleys with a barrier of under 15 meV between them count as one.", "The undoped values hang on the gap, and the coefficient above all on the assumption that electrons and holes have the same relaxation time. At 600 and 900 K they hold only for a perfect crystal, since a real one's defects can outnumber so few carriers. At 600 K the coefficient can be tens of μV/K off, since the sums count no state over 18 kT from the Fermi level. At 300 K the gap is too wide for the sums to give them.", "A null Seebeck coefficient at one doping is where the Fermi level would lie over 0.5 eV beyond the gap, which wasn't calculated.", "The highest power factor is sought among the dopings of 10¹⁷ to 10²¹ per cm³ that give the coefficient the carriers' own sign, and leave the Fermi level within 0.5 eV of the gap. At 300, 600 and 900 K its coefficient is under 100 μV/K in size, so the carriers' own conduction of heat would leave a poor thermoelectric."]}, "run_times": {"this_property": ["r²SCAN single point, 2 runs (8 atoms): 5 s (36 k-points) and 14 s (147 k-points) on 4 vCPUs (AMD EPYC).", "r²SCAN single point with band energies, 2 runs (8 atoms, 5×5×5 k-mesh): 16 s (bands at 3 k-points) and 32 s (bands at 61 k-points) on 4 vCPUs (AMD EPYC).", "r²SCAN+SOC single point with band energies, 4 runs (8 atoms, 75 k-points): from 21 s (bands at 20 k-points) to 45 s (bands at 74 k-points) on 16 vCPUs (AMD EPYC), summing to 2.3 min.", "r²SCAN+SOC single point with band energies (8 atoms, 75 k-points, bands at 5 k-points): 39 s on 4 vCPUs (AMD EPYC).", "Gaussian-process model of a hybrid's correction to the bands, 3 runs: 1 to 2 s each on 4 vCPUs (AMD EPYC), summing to 4 s.", "HSE06+SOC single point with band energies, 2 runs (8 atoms, 16 k-points, light settings): 4.2 min (bands at 12 k-points) and 4.7 min (bands at 18 k-points) on 16 vCPUs (AMD EPYC).", "BoltzTraP2, band interpolation and Boltzmann transport (8 atoms, 10 bands, 135 irreducible k-points): 8 s on 4 vCPUs (AMD EPYC).", "BoltzTraP2, band interpolation and search for valleys (8 atoms, 10 bands, 135 irreducible k-points): 7 s on 4 vCPUs (AMD EPYC).", "Together these used 3.1 vCPU-hours."]}}